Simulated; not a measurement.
{"formula": "C12H12N10O10S2Zn", "space_group": "P-1", "property": "refractive index and optical absorption", "method": {"name": "r²SCAN+rVV10 by independent particles, moved to HSE06's gap, without excitons, local fields, phonons or spin–orbit coupling", "program": "dft", "known_error": "In our tests on 54 crystals with direct gaps over 1.2 eV, it missed the refractive index measured below the gap by 3% on average, while Abbe numbers were about a quarter too high, and absorption near the edge was often only half the measured."}, "notes": ["Local fields would lower the index and the absorption most for light polarised perpendicular to its chains.", "The nitrate ion also absorbs light near 4.1 eV, by an excitation within the ion, which a band gap leaves out (in water at 303 nm: Holliman et al., 2017, Sci. Rep. 7, 11105).", "Coordinates of k are in the reciprocal axes of the conventional cell.", "The remaining notes are on the crystal's structure and ground state.", "The gap in r²SCAN+rVV10 is typically 20 to 30% too narrow, by our tests."], "structure": {"cell": {"a": 6.534, "b": 8.744, "c": 9.95, "alpha": 64.37, "beta": 77.02, "gamma": 82.52}, "sites": [["Zn", "1a", 0, 0, 0], ["C", "2i", 0.0341, 0.3672, 0.7294], ["C", "2i", 0.1604, 0.5018, 0.6577], ["C", "2i", 0.163, 1.0003, 0.6709], ["C", "2i", 0.2664, 0.7831, 0.8574], ["C", "2i", 0.2701, 0.3131, 0.8686], ["C", "2i", 0.2847, 0.9034, 0.6057], ["O", "2i", 0.2851, 0.9183, 0.0902], ["O", "2i", 0.3224, 0.0732, 0.2052], ["O", "2i", 0.3487, 0.7985, 0.3193], ["O", "2i", 0.3911, 0.3513, 0.4344], ["O", "2i", 0.4047, 0.4773, 0.1538], ["N", "2i", 0.1048, 0.2512, 0.859], ["N", "2i", 0.1526, 0.9243, 0.8263], ["N", "2i", 0.3106, 0.4666, 0.7474], ["N", "2i", 0.319, 0.9314, 0.2064], ["N", "2i", 0.352, 0.7649, 0.7263], ["H", "2i", 0.1042, 0.6551, 0.3008], ["H", "2i", 0.0844, 0.1208, 0.6159], ["H", "2i", 0.1649, 0.6148, 0.5534], ["H", "2i", 0.2956, 0.6934, 0.9674], ["H", "2i", 0.3303, 0.9152, 0.4904], ["H", "2i", 0.3626, 0.2546, 0.9567], ["S", "2i", 0.4985, 0.5971, 0.717]], "relaxed_in": "r²SCAN+rVV10", "starting_structure": "a measured one from the Crystallography Open Database"}, "values": {"refractive_index_at_long_wavelengths": 1.69, "electronic_permittivity": 2.85, "refractive_index_at_589_nm": 1.71, "refractive_index_at_589_nm_by_polarisation": {"at 25° from a": 1.61, "at 29° from b": 1.72, "at 56° from c": 1.81}, "birefringence_at_long_wavelengths": 0.179, "birefringence_at_589_nm": 0.192, "abbe_number": 38, "onset_of_direct_absorption_at_1_per_μm_eV": 5.11, "onset_above_band_gap_eV": 0.12, "onset_of_direct_absorption_at_10_per_μm_eV": 5.57, "direct_absorption_at_589_nm_per_μm": 0, "efficiency_of_an_ideal_solar_cell_0.5_μm_thick_by_direct_absorption_percent": 0.0}, "ground_state": {"method": "r²SCAN+rVV10", "program": "dft", "energy_above_hull_meV_per_atom": 444, "magnetic_order": "none"}, "notes_on_the_results": {"notes": ["Every transition is moved up by 1.28 eV, which makes the least direct gap 5.03 eV, as in HSE06. The band gap in HSE06 is 4.98 eV, and without phonons nothing is absorbed between the two.", "The transition across r²SCAN+rVV10's least direct gap, at the zone-boundary point k = (0.5, 0, 0), is weak: its Kane energy 2|p|²/m is 0.02 eV, as a mean over polarisations. The first transition at that point whose mean Kane energy is 1 eV or more lies 1.55 eV higher.", "Some polarisation reaches 1 per μm at 5.08 eV, and at 5.41 eV all of them do, a spread of 0.33 eV. The first polarisation lies at 16° from c and the last at 20° from a, 90° apart. In between, the strongest absorption falls back to 1.0 per μm, at 5.35 eV.", "Up to 12 eV, the mean ε₂, smoothed, has 5 peaks, of which the lowest in energy and the most prominent are 2.9 at 6.9 eV, 3.2 at 7.4 eV, 2.6 at 8.0 eV and 1.6 at 9.1 eV.", "The onsets share the error of HSE06's gap. In our tests on crystals other than halides to which it gave 4 to 6 eV, HSE06 missed 14 measured band gaps by 0.4 eV on average, nearly always too narrow, and 28 edges of absorption by as much, either way."]}, "run_times": {"this_property": ["HSE06 single point with band energies (47 atoms, 12 k-points, bands at 6 k-points): 37 s on 16 vCPUs (AMD EPYC).", "r²SCAN+rVV10 single point with independent-particle optics, 2 runs (47 atoms, 45 k-points): 38 s (1 k-point for the optics, 73 empty bands) and 8.2 min (118 empty bands) on 16 vCPUs (AMD EPYC).", "Together these used 2.5 vCPU-hours."]}}